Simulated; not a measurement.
{"material": "amorphous Zr₆₀Si₄₀", "family": "amorphous metals", "design": {"base": "Zr", "second": "Si", "second_percent": 40, "third": null, "third_percent": 0, "fourth": null, "fourth_percent": 0}, "nominal_atomic_percent": {"Si": 40.0, "Zr": 60.0}, "method": "One cell of this glass, which learned potentials quenched from the melt and DFT then relaxed. One cell's values scatter about the glass's. So fast a quench leaves more disorder than a real glass has, and the composition may really crystallise or unmix. VASP then calculated the cells in r²SCAN at one k-point, without spin. A cell counts as relaxed if no force is over 0.15 eV/Å. For the moduli, our DFT code relaxed the atoms of this cell further, to a tolerance of 0.01 eV/Å, in r²SCAN at one k-point, at VASP's volume and with spin treated as in VASP. No atom moved by more than 0.02 Å. Our DFT code then relaxed the atoms again under each of six strains, at ±1%. A cell gives no moduli if an atom then moves by over 0.15 Å. One k-point is coarse for a metal, so a finer mesh could move the moduli either way. The moduli are Voigt's averages, an upper bound. Neighbours are counted within the mean of their solid-angle shells, and their means are over the atoms. The mean bond length averages each kind of bond's median. The formation energy is from the elements' crystals and molecules, whose runs had their own cutoff and k-meshes, with no correction.", "check_against_measurements": {"summary": "Against measurements on amorphous metals, this method's mean error, and its root-mean-square error in a change, were: density 3% high and 9% (31 cases); Young's modulus 9% low and 17% (58 cases, and 2 with no value). Over amorphous materials of all sorts, they were 1% high and 2% for 50 bond lengths, and 1% high and 13% for 53 coordination numbers. No formation energy or thermal conductivity was compared. Magnetisations were compared almost only for alloys rich in Fe, Co and Ni. The spins start parallel, so a dilute alloy can keep a moment here and really be no ferromagnet, as Co₄₅Y₅₅ did, with 0.12 T. Moduli for which DFT relaxed the atoms under strain, as here, weren't compared with measurements. In those that were, a learned potential proposed how the atoms shift, which relaxes them less fully, and so gives stiffer values. So this record's method is probably further below measured moduli, on average, than that comparison shows.", "properties": {"density": {"bar": "missed, with an error in a change of 9%, against a bar of 5.5% and 80% for predicting no change", "least_change_taken_as_resolved": "10%"}, "Young's modulus": {"bar": "unchecked", "least_change_taken_as_resolved": "22%"}}}, "atoms_in_the_cell": {"Si": 40, "Zr": 60}, "density_g_per_cm3": 5.685, "youngs_modulus_gpa": 115.596, "mean_coordination": 11.98, "mean_bond_length_angstrom": 3.008, "formation_energy_ev_per_atom": -0.644, "bulk_modulus_gpa": 118.092, "shear_modulus_gpa": 43.234, "failures": [], "structure_from_the_learned_potential": {"cubic_cell_side_angstrom": 12.45, "positions_angstrom": {"Si": [[3.727, 1.701, 2.177], [9.745, 0.31, 6.259], [5.671, 9.474, 8.991], [6.327, 11.427, 1.931], [12.11, 3.756, 11.814], [1.26, 11.411, 0.906], [8.929, 1.203, 2.342], [10.151, 5.477, 4.014], [7.151, 6.75, 7.033], [3.32, 5.206, 4.546], [4.325, 4.154, 9.628], [4.686, 8.633, 0.565], [6.855, 6.221, 3.174], [1.94, 3.825, 10.964], [10.051, 3.339, 10.191], [0.377, 3.511, 6.876], [4.982, 11.606, 10.422], [8.003, 2.177, 9.201], [9.823, 0.755, 10.017], [0.661, 7.327, 6.219], [1.658, 10.148, 8.751], [4.617, 1.715, 6.471], [9.05, 10.383, 6.515], [1.173, 6.359, 2.163], [10.385, 6.607, 9.468], [2.59, 0.267, 6.014], [8.012, 6.905, 10.566], [2.499, 6.585, 9.547], [11.037, 8.855, 6.549], [7.514, 2.195, 3.899], [9.106, 10.795, 10.551], [1.234, 12.386, 8.074], [0.414, 2.445, 3.255], [3.949, 9.7, 5.465], [5.347, 4.202, 1.018], [11.54, 7.136, 1.03], [0.557, 9.54, 11.1], [9.336, 9.607, 3.104], [6.141, 12.267, 6.469], [0.894, 9.967, 3.337]], "Zr": [[7.451, 2.069, 6.506], [3.891, 5.826, 11.831], [3.394, 9.062, 10.581], [9.843, 5.373, 11.935], [11.464, 11.839, 11.713], [11.553, 4.484, 1.87], [2.144, 12.076, 10.643], [3.988, 11.382, 7.851], [6.602, 8.907, 2.73], [1.19, 10.181, 6.053], [10.75, 5.976, 6.732], [7.999, 11.834, 4.27], [4.177, 6.555, 2.274], [5.547, 6.73, 9.255], [6.843, 3.897, 11.125], [12.328, 4.743, 9.235], [2.454, 4.046, 1.768], [5.281, 4.351, 7.022], [5.449, 1.622, 9.066], [8.689, 7.927, 5.08], [10.007, 2.093, 0.11], [7.796, 11.874, 8.436], [2.352, 7.712, 4.295], [9.146, 7.236, 1.962], [7.277, 0.402, 11.375], [11.425, 0.292, 2.337], [1.816, 0.052, 3.418], [12.394, 1.73, 9.871], [5.353, 3.694, 3.762], [0.498, 4.992, 4.492], [8.738, 8.585, 8.518], [11.707, 7.806, 3.839], [1.941, 8.694, 1.05], [10.212, 2.619, 4.4], [10.366, 8.588, 11.326], [7.923, 4.725, 5.318], [0.0, 1.014, 5.884], [2.59, 2.721, 4.961], [1.109, 1.612, 0.517], [6.828, 9.519, 11.439], [10.32, 2.482, 7.672], [8.874, 11.163, 0.985], [5.243, 7.0, 5.186], [8.424, 4.868, 8.58], [0.151, 7.978, 8.751], [6.418, 1.617, 1.465], [3.704, 10.056, 2.946], [4.033, 11.746, 0.589], [11.025, 10.923, 4.674], [6.7, 6.604, 0.395], [2.346, 5.392, 7.085], [3.307, 8.292, 7.537], [2.568, 2.333, 8.246], [0.784, 6.485, 11.638], [11.488, 9.755, 1.413], [8.22, 4.129, 2.012], [11.157, 11.216, 8.34], [4.917, 0.132, 4.157], [4.031, 2.288, 11.758], [6.409, 9.583, 6.427]]}}, "structure_relaxed_by_dft": {"cubic_cell_side_angstrom": 12.444, "positions_angstrom": {"Si": [[3.782, 1.617, 2.201], [9.762, 0.313, 6.28], [5.657, 9.443, 8.989], [6.269, 11.47, 2.023], [12.128, 3.692, 11.831], [1.261, 11.411, 1.028], [8.948, 1.239, 2.391], [10.129, 5.493, 4.017], [7.135, 6.76, 7.039], [3.324, 5.21, 4.518], [4.412, 4.135, 9.644], [4.633, 8.624, 0.521], [6.818, 6.256, 3.184], [1.948, 3.738, 10.898], [10.108, 3.35, 10.205], [0.331, 3.54, 6.895], [5.023, 11.509, 10.376], [8.025, 2.144, 9.237], [9.861, 0.732, 10.019], [0.66, 7.333, 6.152], [1.686, 10.131, 8.694], [4.606, 1.657, 6.547], [9.047, 10.381, 6.511], [1.155, 6.365, 2.109], [10.387, 6.594, 9.431], [2.576, 0.277, 6.046], [8.05, 6.901, 10.588], [2.494, 6.552, 9.483], [11.031, 8.845, 6.549], [7.546, 2.248, 3.934], [9.155, 10.759, 10.561], [1.25, 12.396, 8.088], [0.404, 2.487, 3.27], [4.036, 9.722, 5.322], [5.332, 4.216, 1.014], [11.516, 7.149, 1.009], [0.556, 9.641, 10.878], [9.267, 9.63, 3.111], [6.186, 12.223, 6.51], [0.813, 10.055, 3.256]], "Zr": [[7.45, 2.067, 6.533], [3.867, 5.823, 11.798], [3.397, 9.022, 10.535], [9.887, 5.349, 11.926], [11.537, 11.844, 11.713], [11.543, 4.496, 1.872], [2.134, 12.044, 10.671], [4.005, 11.361, 7.831], [6.463, 8.968, 2.848], [1.218, 10.192, 5.988], [10.758, 5.956, 6.728], [7.99, 11.867, 4.301], [4.088, 6.567, 2.212], [5.54, 6.715, 9.26], [6.868, 3.869, 11.176], [12.374, 4.762, 9.286], [2.458, 3.998, 1.922], [5.201, 4.339, 6.973], [5.458, 1.585, 9.131], [8.659, 7.925, 5.065], [9.986, 2.066, 0.122], [7.871, 11.87, 8.451], [2.333, 7.769, 4.21], [9.085, 7.259, 1.923], [7.296, 0.342, 11.353], [11.453, 0.321, 2.368], [1.808, 0.143, 3.481], [12.412, 1.721, 9.876], [5.383, 3.724, 3.743], [0.494, 5.006, 4.457], [8.766, 8.573, 8.519], [11.663, 7.842, 3.78], [1.764, 8.699, 0.928], [10.22, 2.654, 4.439], [10.47, 8.541, 11.287], [7.899, 4.752, 5.329], [0.008, 1.026, 5.913], [2.609, 2.732, 5.012], [1.148, 1.621, 0.555], [6.857, 9.459, 11.413], [10.321, 2.47, 7.713], [8.826, 11.23, 1.002], [5.221, 7.028, 5.175], [8.437, 4.831, 8.617], [0.18, 7.956, 8.688], [6.451, 1.624, 1.486], [3.533, 10.09, 2.781], [4.065, 11.723, 0.522], [10.998, 10.908, 4.687], [6.655, 6.591, 0.401], [2.288, 5.407, 7.031], [3.334, 8.282, 7.457], [2.576, 2.361, 8.255], [0.807, 6.393, 11.627], [11.351, 9.787, 1.381], [8.214, 4.149, 2.011], [11.191, 11.171, 8.393], [4.852, 12.41, 4.26], [4.014, 2.279, 11.786], [6.437, 9.533, 6.462]]}}, "run_times": ["tight r²SCAN relaxation in our DFT code, 6 runs (100 atoms): 22 to 27 s each on 16 vCPUs (AMD EPYC).", "r²SCAN relaxations in our DFT code at a strain of each sign, 25 runs (100 atoms): 33 to 104 s each on 16 vCPUs (AMD EPYC, Intel Xeon)."]}